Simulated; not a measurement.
{"formula": "GaS", "space_group": "P6_3/mmc", "property": "sound speeds, the Debye temperature, and rough estimates of the thermal conductivity", "method": {"name": "Christoffel's equation for sound, starting from the crystal as relaxed in rVV10", "program": "VASP 6.6.1", "run_in": "rVV10", "by_quantity": ["Debye temperature, longitudinal speed of sound, transverse speed of sound: rVV10, from the elastic constants"], "in_general": "The elastic constants, from strained cells in the ground state's own method, give the speeds and the Debye temperature. Cahill's model gives the conductivity of a glass, and Slack's formula a rough one for the crystal, with no scattering calculated and the anharmonicity guessed from Poisson's ratio. In our test on 51 measured crystals, with r²SCAN's elastic constants, Slack's was typically off by a factor of 2.6, either way. The ground state's own program gives the stresses. Our own scripts fit the elastic constants to them, and apply the published formulas."}, "structure": {"cell": {"a": 3.654, "c": 15.527}, "sites": [["Ga", "4f", "1/3", "2/3", 0.1701], ["S", "4f", "1/3", "2/3", 0.6]], "relaxed_in": "rVV10", "starting_structure": "a measured one from the Crystallography Open Database"}, "values": {"longitudinal_sound_speed_of_a_polycrystal_in_km/s": 4.14, "shear_sound_speed_of_a_polycrystal_in_km/s": 2.37, "Debye_mean_of_the_sound_speeds_in_km/s": 2.47, "highest_sound_speed_in_any_direction_in_km/s": 5.3, "lowest_sound_speed_in_any_direction_in_km/s": 1.63, "acoustic_impedance_of_a_polycrystal_in_MRayl": 15.6, "Debye_temperature_from_the_elastic_constants_in_K": 261, "least_lattice_thermal_conductivity_at_300_K_by_Cahill's_model_in_W/(m_K)": 0.59, "lattice_thermal_conductivity_at_300_K_by_Slack's_formula_in_W/(m_K)": 2.9}, "notes_on_the_results": {"notes": ["Sound, from the elastic constants by VASP's rVV10: in a polycrystal 4.14 km/s lengthwise and 2.37 in shear, from a bulk modulus of 36.4 GPa, a shear modulus of 21.2 GPa and a density of 3.77 g/cm³. Its acoustic impedance is 15.6 MRayl.", "The three waves' speeds in km/s are 5.30, 3.21 and 1.63 along a; 3.44, 1.63 and 1.63 along c. Over all directions they range from 1.63 to 5.30.", "Debye temperature: 261 K, from a mean speed of 2.47 km/s, which is over the single crystal's directions and weights the slowest waves most.", "Cahill's model gives 0.59 W/(m K) at 300 K for the conductivity that its lattice would have as a glass, which is roughly the least that it could have.", "Slack's formula gives 2.9 W/(m K) at 300 K, for 8 atoms in the primitive cell and a Grüneisen parameter of 1.53, which is only guessed from Poisson's ratio, 0.26. No scattering of phonons was calculated."]}, "run_times": {"this_calculation": ["The learned potential PET-OMat, finite-difference Hessian to precondition DFT's relaxation, 5 runs (8 atoms): 10 to 14 s each on 4 vCPUs (AMD EPYC), summing to 65 s.", "VASP, rVV10 relaxation in a fixed cell for the elastic constants, 5 runs (8 atoms, 128 k-points): from 41 s (2 steps) to 2.9 min (3 steps) on 16 vCPUs, summing to 8.6 min.", "Together these used 2.4 vCPU-hours."]}}